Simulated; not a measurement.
{"formula": "Sr2AlSbO6", "space_group": "Fm-3m", "property": "electronic permittivity and Born charges", "method": {"name": "HSE06 perturbation theory, with the ions held, on the structure from r²SCAN", "program": "dft", "known_error": "In our tests of HSE06 on 19 crystals without moments, the electronic permittivity was typically 2% from the measured one, and at worst 35% too low."}, "notes": ["The indices and the reflectance, at normal incidence, hold well below the gap and above the vibrations, and the polarisability is by Clausius and Mossotti's relation.", "Tensors have x along a and y in the plane of a and b, and a Born tensor is that of the atom at its site's listed position, with a row for each direction of the field.", "The values leave out spin–orbit coupling.", "The remaining notes are on the crystal's structure and ground state.", "The gap in r²SCAN is typically 20 to 30% too narrow, by our tests."], "caution": "Some of these results are doubtful; see the notes after them.", "values": {"electronic_permittivity": 3.55, "refractive_index": 1.88, "principal_refractive_indices": [1.884, 1.884, 1.884], "birefringence": 0.0, "reflectance_below_the_gap": 0.094, "electronic_polarisability_Å3_per_formula_unit": 12.9, "electronic_permittivity_tensor": [[3.55, 0, 0], [0, 3.55, 0], [0, 0, 3.55]], "born_charges_e": [{"site": "Sr", "mean": 2.56}, {"site": "Al", "mean": 3.62}, {"site": "Sb", "mean": 4.49}, {"site": "O", "mean": -2.21, "tensor": [[-3.0, 0, 0], [0, -1.81, 0], [0, 0, -1.81]]}]}, "structure": {"cell": {"a": 7.771}, "sites": [["Sr", "8c", 0.25, 0.25, 0.25], ["Al", "4a", 0, 0, 0], ["Sb", "4b", 0.5, 0.5, 0.5], ["O", "24e", 0.2464, 0, 0]], "relaxed_in": "r²SCAN", "starting_structure": "a calculated one from the Open Quantum Materials Database"}, "ground_state": {"method": "r²SCAN", "program": "dft", "energy_above_hull_meV_per_atom": 0, "magnetic_order": "none"}, "notes_on_the_results": {"notes": ["The structure's stability wasn't tested in HSE06. In r²SCAN a vibration at Γ is imaginary, at 51i cm⁻¹."]}, "run_times": {"this_property": ["HSE06 single point (10 atoms, 3×3×3 k-mesh): 5 s on 16 vCPUs (AMD EPYC).", "HSE06 DFPT permittivity and Born charges with their ground state (10 atoms, 3×3×3 k-mesh, 4×4×4 k-mesh for the field's response in a reduced basis, 3×3×3 k-mesh for the exact exchange in that response): 2.2 min on 16 vCPUs (AMD EPYC).", "Together these used 36 vCPU-minutes."]}}